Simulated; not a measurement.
{"formula": "V2Ru3Ir3", "space_group": "Pm", "property": "Mössbauer parameters", "of": {"nucleus": "193Ir"}, "method": {"name": "r²SCAN", "program": "dft", "known_error": "These runs use's own PAW data, which differ from the ground state's."}, "notes": ["Spin–orbit coupling is left out, which can move the gradients at and beside Ir. In our tests it moved some heavy elements' by next to nothing, and Bi's in Bi₂Se₃ by over half.", "Where the asymmetry is near 1, the signs and Vzz's axis say little."], "values": {"sites": {"Ir1": {"isomer_shift_mm_per_s": 1.18, "quadrupole_splitting_mm_per_s": -0.97, "Vzz_1e21_V_per_m2": -5.92, "asymmetry": 0.63, "Vzz_axis": "along b"}, "Ir2": {"isomer_shift_mm_per_s": 1.19, "quadrupole_splitting_mm_per_s": 0.67, "Vzz_1e21_V_per_m2": 3.84, "asymmetry": 0.94, "Vzz_axis": "at 82° to its shortest bond (to V)"}, "Ir3": {"isomer_shift_mm_per_s": 1.15, "quadrupole_splitting_mm_per_s": -0.83, "Vzz_1e21_V_per_m2": -5.33, "asymmetry": 0.16, "Vzz_axis": "along b"}}, "mean_isomer_shift_mm_per_s": 1.17}, "structure": {"cell": {"a": 5.411, "b": 4.281, "c": 5.421, "beta": 119.95}, "sites": [["V", "1a", 0, 0, 0], ["V", "1b", 0.3428, 0.5, 0.6733], ["Ru", "1a", 0.5053, 0, 0.9978], ["Ru", "1a", 0.5075, 0, 0.5124], ["Ru", "1b", 0.8366, 0.5, 0.6754], ["Ir", "1a", 0.0069, 0, 0.5066], ["Ir", "1b", 0.3358, 0.5, 0.1678], ["Ir", "1b", 0.8359, 0.5, 0.1646]], "relaxed_in": "r²SCAN", "starting_structure": "a calculated one from the Open Quantum Materials Database"}, "ground_state": {"method": "r²SCAN", "program": "dft", "energy_above_hull_meV_per_atom": 3, "magnetic_order": "none"}, "notes_on_the_results": {"notes": ["The parameters are for atoms at rest. Velocities are for the γ ray of 73 keV. The splitting has the sign of eQVzz, for the ground level's tabulated quadrupole moment Q of +751 mb (Stone, IAEA, INDC(NDS)-0833, 2021). A site's number counts its element's sites in the structure's order.", "By Löwdin's projections in the DFT code, Ir1's d orbitals hold 7.88 electrons, and dxy + dx²−y² − (dxz + dyz)/2 − dz² is +0.01, with z along the axis of Vzz; Ir2's d orbitals hold 7.88 electrons, and dxy + dx²−y² − (dxz + dyz)/2 − dz² is −0.01, with z along the axis of Vzz; Ir3's d orbitals hold 7.86 electrons, and dxy + dx²−y² − (dxz + dyz)/2 − dz² is +0.01, with z along the axis of Vzz. These counts move charge from anions to cations, so they compare only between sites with like neighbours, and to about 0.03 electron. A positive imbalance makes Vzz more positive, but uneven p orbitals, which aren't counted, often outweigh it.", "The isomer shift is against Ir metal, from the density at the nucleus by a straight line that is fitted to the measured shifts of 7 sites. So few sites make the known error itself unsure, and five of them are complex ions, which we calculated in salts of our own choice."]}, "run_times": {"this_property": ["r²SCAN single point with electric field gradients (8 atoms, 3,510 k-points): 46 s on 16 vCPUs (Intel Xeon).", "r²SCAN single point with electric field gradients on a coarser k-mesh as a check (8 atoms, 1,728 k-points): 1.8 min on 4 vCPUs (Intel Xeon).", "r²SCAN single point (8 atoms, 900 k-points): 35 s on 16 vCPUs (AMD EPYC).", "Together these used 29 vCPU-minutes."]}}